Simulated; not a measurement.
{"formula": "Zr3GeO8", "space_group": "I-42m", "property": "relaxed structure and formation energy", "method": {"name": "r²SCAN", "program": "dft", "known_error": "On oxides and halides in our tests, it missed measured formation enthalpies by 0.07 eV per atom and volumes by 1% on average. Its competing phases and elements may have used one too. Put on one zero, their energies agreed within 0.13 meV per atom in nine of ten, but about one magnetic run in fifty ended in another state."}, "notes": ["A learned potential took the relaxation's first steps, and DFT finished it. No distortion of lower symmetry was looked for, except any that an order of spins or orbitals brings, so the crystal may be unstable against one.", "The hull is built from a list of measured and predicted phases of these elements, in the same method. Most of those were relaxed by a learned potential and then loosely by DFT, which in a few left the potential's cell as it was.", "In our tests the cohesive energies of 22 transition metals missed by 0.4 eV per atom on average, and a compound carries its elements' errors in proportion.", "A label such as Zr1 counts that element's sites, in the structure's order.", "The formation energy is relative to ω-Zr (lower in r²SCAN than its usual form), diamond Ge and O₂ molecules.", "Our list of phases has no other structure of this formula, so none was compared.", "The gap in r²SCAN is typically 20 to 30% too narrow, by our tests."], "structure": {"cell": {"a": 5.015, "c": 10.493}, "sites": [["Zr", "2a", 0, 0, 0], ["Zr", "4d", 0, 0.5, 0.25], ["Ge", "2b", 0, 0, 0.5], ["O", "8i", 0.1961, 0.1961, 0.1598], ["O", "8i", 0.2132, 0.2132, 0.4113]], "relaxed_in": "r²SCAN", "before_relaxation": {"source": "a measured one from the Crystallography Open Database", "space_group": "I-42m", "cell": {"a": 5.005, "c": 10.452}, "sites": [["Zr", "2a", 0, 0, 0], ["Zr", "4d", 0, 0.5, 0.25], ["Ge", "2b", 0, 0, 0.5], ["O", "8i", 0.2004, 0.2004, 0.159], ["O", "8i", 0.217, 0.217, 0.4096]]}}, "values": {"formation_energy_eV_per_atom": -3.269, "energy_above_hull_meV_per_atom": 2, "cohesive_energy_eV_per_atom": 6.91, "band_gap_eV": 4.6, "gap_is_direct": false, "least_direct_gap_eV": 4.78, "density_g_per_cm3": 5.97, "volume_Å3_per_atom": 11.0, "magnetic_order": "none", "dimensions_of_bonding": 3, "is_polar": false, "nearest_neighbours_Å": {"Ge–O": 1.78, "Zr–O": 2.05}, "neighbours": {"Zr1": "8 O (4 at 2.18 and 4 at 2.24 Å) [ZrO₈ triangular dodecahedron]", "Zr2": "8 O (4 at 2.05 and 4 at 2.47 Å)", "Ge": "4 O at 1.78 Å [GeO₄ tetrahedron, angles 106 to 117°]", "O1": "3 Zr (2 at 2.05 and 1 at 2.18 Å)", "O2": "1 Ge at 1.78 Å and 3 Zr (1 at 2.24 and 2 at 2.47 Å)"}, "shortest_distances_of_other_pairs_Å": {"Zr–Zr": 3.55, "Zr–Ge": 3.55}, "lowest_mixture_of_other_formulas": [{"formula": "ZrO2", "space_group": "P2_1/c", "share_of_atoms": 0.5, "formation_energy_eV_per_atom": -3.742, "structure_is_from": "the Materials Project"}, {"formula": "ZrGeO4", "space_group": "I4_1/a", "share_of_atoms": 0.5, "formation_energy_eV_per_atom": -2.801, "structure_is_from": "the Materials Project"}], "energy_above_that_mixture_meV_per_atom": 2}, "measured": ["Measured at an unlisted temperature: a = 5.005 Å and c = 10.452 Å (Ennaciri et al., Materials Research Bulletin, 1984; COD 1001196). The relaxed volume is 0.8% larger. In the measured cell, the relaxed fractional coordinates put every atom within 0.04 Å of its measured place.", "Measured: volume 10.91 Å³/atom (diffraction)."], "notes_on_the_results": {"notes": ["Through its 8 O, each Zr shares edges with 8 Zr, and corners with 4 Ge. Through its 4 O, Ge shares corners with 12 Zr.", "The relaxed crystal is itself among the listed phases, one from the Materials Project, and the Materials Project or the COD lists a sample in its space group.", "No moments survive from a start with parallel spins.", "The band gap is indirect, from the zone-boundary point k = (0, 0, 1) to the zone-boundary point k = (0.5, 0.5, 0). The least direct gap lies at a point near k = (0.53, 0, 0). Here k is in the reciprocal axes of the conventional cell."]}, "run_times": {"relaxation_and_ground_state": ["r²SCAN single point, 2 runs (12 atoms): 7 s (75 k-points, spin-polarised) and 29 s (288 k-points) on 4 vCPUs.", "r²SCAN relaxation (12 atoms, 75 k-points, 4 steps): 7 s on 4 vCPUs (Intel Xeon 6975P-C).", "r²SCAN single point with band energies, 3 runs (12 atoms, 75 k-points): from 5 s (bands at 16 k-points) to 21 s (bands at 12 k-points) on 4 vCPUs, summing to 38 s.", "Together these used 5.4 vCPU-minutes."]}}